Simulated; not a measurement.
{"material": "Pt on InAlP₂(001)", "family": "semiconductors under one contact", "design": {"semiconductor": "InAlP2", "face": "(001)", "contact": "Pt"}, "name": "Pt on InAlP₂(001)", "semiconductor": "InAlP2", "semiconductor_face": "(001)", "contact": "Pt", "contact_structure": "fcc", "contact_space_group": "Fm-3m", "spin": "none, so any magnetic order is left out", "terminating_element": null, "segregated_element": null, "method": "Periodic cells of alternating semiconductor and contact, each with two interfaces and its own orientation of the contact, which takes the strain. The learned potential PET-MAD chose each cell's endings and arrangement. Our DFT code then relaxed all but the semiconductor's middle in r²SCAN (PAW, 480 eV). A barrier joins r²SCAN's Fermi level to the bulk's HSE06 band edges through the electrostatic potential in that middle, with spin–orbit coupling in the valence edge. It and the interface energy are means of the cell's two interfaces. The interface energy is against the bulk semiconductor and the strained contact, whose strain energy is the learned potential's, at the chemical potentials given, and against the pure element for any added atoms. A relaxation has settled once its forces are under 0.12 eV/Å and the next step promises under 0.03 eV, or once they are under 0.35 eV/Å and two steps have gained under 0.03 eV.", "check_against_measurements": {"summary": "The calculated electron barriers were compared with 84 published values, for cleanly laid metals and a few silicides on 16 semiconductors, and their difference between two semiconductors under one contact was 0.42 eV off (root mean square), or 0.38 eV without two partly finished cases. Diamond, SiC, GaN and ZnO were then set aside, as their barriers had been 0.6 to 1.2 eV off in separate checks of changing the contact, and on the other eleven it was 0.30 eV off, against 0.58 eV for predicting none, with barriers that were 0.16 eV too low on average, and nearly 0.4 eV on ZnS, ZnTe and CdTe. The difference between two contacts on one III–V crystal was worse than predicting none, and so was that between two nitrides or other such compounds on Si or Ge. On Ge, counting a later comparison, six of the seven contacts that were calculated under 0.35 eV measure 0.49 to 0.60. The ordered alloys, InAs, GaSb, AlSb, AlP, BP, BAs, BeTe, CdSe, the polar faces of CdS, compound contacts on any of these but Si and Ge, hole barriers, interface energies and the effect of changing the face are unchecked.", "properties": {"electron barrier": {"bar": "missed, with an error in a change of 0.42 eV, against a bar of 0.40 and 1.50 for predicting no change, once two partly finished cases are counted", "least_change_taken_as_resolved": "0.45 eV"}}, "failed": {"a barrier's change between two contacts on one III–V crystal": "an error in a change of 0.22 eV, against a bar of 0.40 and 0.17 for predicting no change", "a barrier's change between two nitrides or other such compounds on Si or Ge": "an error in a change of 0.36 eV, against a bar of 0.40 and 0.26 for predicting no change"}}, "notes": ["every interface is clean and at 0 K; the search lets the outer 3 to 4 Å of each crystal mix, which for a reactive metal can take up most or all of the contact, as that may be only 11 Å thick", "the search is short and can miss the lowest arrangement, and the barriers have no image lowering or band bending", "the k-mesh is shifted to leave out the zone's centre, so states at a band's very edge aren't sampled; a negative barrier means that the Fermi level lies in the band, and its size is rough", "VASP supplied the band edges' small steps from the k-mesh to the true extrema, and the spin–orbit shift", "InAlP₂ is an ordered crystal, which stands for the alloy with equal parts"], "caution": "Some of these results are doubtful; see the notes after them.", "electron_barrier_eV": 1.18, "hole_barrier_eV": 1.05, "hse06_band_gap_eV": 2.23, "interface_energy_J_per_m2": -1.53, "values_are": "means over the cells", "cells_without_a_result": 0, "barrier_standard_error_eV": 0.09, "barrier_standard_error_is": "from the difference between a cell's two interfaces", "chemical_potentials_against_the_elements_eV": {"In": -0.73, "Al": -0.73, "P": -0.37, "Pt": 0.0}, "cells": [{"contact_face": "(110)", "contact_strains_percent": [1.8, -4.0], "area_angstrom2": 64.4, "formula": "Al23In16P40Pt54", "electron_barrier_eV": 1.03, "hole_barrier_eV": 1.21, "interface_energy_J_per_m2": -1.62, "rough_electron_barriers_at_the_semiconductors_upper_and_lower_faces_from_the_field_in_its_middle_eV": [1.24, 0.81], "depth_of_the_deepest_atom_whose_bonding_differs_from_the_bulks_angstrom": 4.2, "k_mesh": [6, 2, 1], "largest_force_eV_per_angstrom": 0.076, "relaxation_settled": true, "thickest_mixed_layer_angstrom": 6.2, "contact_atoms": 54, "contact_atoms_over_3.6_angstrom_from_the_semiconductors": 9, "structure_from_the_learned_potential": {"lattice_angstrom": [[4.012, 4.012, 0.0], [-8.024, 8.024, 0.0], [-1.474, -0.333, 39.731]], "species": ["Pt", "Pt", "Pt", "Pt", "Pt", "Pt", "P", "Al", "Al", "Pt", "Pt", "Pt", "Pt", "Al", "Pt", "Pt", "Pt", "Pt", "Al", "Al", "P", "P", "Al", "Pt", "Pt", "Pt", "Pt", "P", "P", "P", "P", "P", "In", "In", "In", "In", "P", "P", "P", "P", "Al", "Al", "Al", "Al", "P", "P", "P", "P", "In", "In", "In", "In", "P", "P", "P", "P", "Al", "Al", "Al", "Al", "P", "P", "P", "P", "In", "In", "In", "In", "P", "P", "P", "P", "Al", "Al", "Al", "Al", "P", "P", "P", "P", "In", "In", "In", "In", "P", "P", "P", "P", "Al", "Al", "Pt", "Pt", "Pt", "P", "Pt", "Al", "Al", "Pt", "P", "Pt", "Pt", "Pt", "Pt", "Al", "P", "Pt", "Pt", "Pt", "Pt", "Pt", "Pt", "Pt", "Pt", "Pt", "P", "Pt", "Pt", "Pt", "Pt", "Pt", "Pt", "Pt", "Pt", "Pt", "Pt", "Pt", "Pt", "Pt", "Pt", "Pt", "Pt", "Pt", "Pt"], "cartesian_positions_angstrom": [[-1.713, 8.92, -17.141], [-0.962, 4.193, -17.016], [-3.638, 6.988, -17.084], [1.052, 6.195, -16.957], [-6.218, 9.498, -16.779], [-4.174, 11.437, -16.66], [-5.87, 7.156, -16.289], [-0.643, 1.866, -15.871], [-1.305, 6.657, -15.914], [-3.425, 4.628, -15.702], [1.414, 3.885, -15.481], [-4.475, 8.479, -14.82], [-1.858, 9.547, -14.455], [-4.756, 10.98, -14.21], [-0.974, 4.526, -14.287], [1.25, 6.373, -14.105], [1.047, 1.577, -13.942], [-2.456, 6.849, -13.622], [-3.794, 4.65, -13.299], [-5.775, 7.486, -12.945], [-0.838, 2.151, -12.804], [-0.517, 6.021, -12.604], [-3.345, 9.066, -12.572], [3.895, 4.027, -12.007], [-0.346, 4.008, -11.47], [-4.055, 7.235, -11.059], [-5.173, 9.774, -10.962], [-4.027, 4.82, -10.935], [1.864, 3.875, -10.66], [-6.272, 7.835, -10.37], [-1.931, 8.044, -10.07], [-2.154, 4.031, -10.029], [1.954, 5.767, -8.766], [-6.06, 6.039, -8.504], [-1.914, 6.018, -8.462], [1.976, 2.09, -8.49], [0.1, 5.988, -6.975], [-4.007, 6.044, -6.987], [-4.042, 10.039, -6.948], [-0.085, 1.996, -7.065], [0.0, 8.024, -5.692], [-4.012, 8.024, -5.692], [0.0, 0.0, -5.692], [0.0, 4.012, -5.692], [-2.006, 8.024, -4.398], [-6.018, 8.024, -4.398], [2.006, 4.012, -4.398], [-2.006, 4.012, -4.398], [-2.006, 6.018, -2.846], [-2.006, 10.03, -2.846], [2.006, 2.006, -2.846], [2.006, 6.018, -2.846], [0.0, 6.018, -1.294], [-4.012, 6.018, -1.294], [-4.012, 10.03, -1.294], [0.0, 2.006, -1.294], [0.0, 8.024, 0.0], [-4.012, 8.024, 0.0], [0.0, 0.0, 0.0], [0.0, 4.012, 0.0], [-2.006, 8.024, 1.294], [-6.018, 8.024, 1.294], [2.006, 4.012, 1.294], [-2.006, 4.012, 1.294], [-2.006, 6.018, 2.846], [-2.006, 10.03, 2.846], [2.006, 2.006, 2.846], [2.006, 6.018, 2.846], [0.0, 6.018, 4.398], [-4.012, 6.018, 4.398], [-4.012, 10.03, 4.398], [0.0, 2.006, 4.398], [0.0, 8.024, 5.692], [-4.012, 8.024, 5.692], [0.0, 0.0, 5.692], [0.0, 4.012, 5.692], [-2.013, 8.063, 6.992], [-6.029, 8.054, 6.989], [2.013, 3.925, 6.957], [-1.998, 3.979, 6.99], [-1.919, 1.895, 8.496], [-1.922, 6.032, 8.497], [-6.033, 6.07, 8.58], [1.952, 1.989, 8.64], [0.075, 5.962, 10.03], [-3.984, 6.124, 10.119], [-4.054, 10.049, 10.196], [-0.061, 1.983, 10.238], [-3.031, 3.966, 10.982], [-3.313, 8.109, 11.478], [-0.404, 4.041, 11.444], [-8.038, 8.003, 11.502], [-1.029, 8.99, 12.0], [1.836, 3.792, 12.21], [-5.277, 9.638, 12.677], [-0.988, 6.706, 13.144], [-6.42, 7.146, 13.275], [-2.494, 4.656, 13.339], [-0.987, 2.898, 13.394], [-3.994, 7.116, 13.661], [1.262, 5.486, 13.78], [0.194, 1.092, 14.105], [-1.964, 8.781, 14.442], [2.264, 3.186, 14.605], [-3.856, 5.282, 15.271], [-5.375, 8.773, 15.451], [-3.435, 10.813, 15.546], [-0.223, 3.639, 15.414], [-1.652, 6.122, 15.582], [-3.085, 3.25, 16.006], [-4.946, 6.412, 16.905], [0.193, 1.213, 16.882], [-3.005, 8.454, 16.929], [2.18, 3.219, 16.975], [-0.361, 5.895, 17.518], [1.883, 5.652, 18.146], [-3.436, 10.896, 18.344], [-0.59, 8.127, 18.298], [-0.228, 3.625, 18.19], [-5.424, 8.85, 18.317], [-2.613, 6.076, 18.302], [2.186, 3.253, 19.788], [-3.084, 8.555, 19.744], [-0.327, 5.812, 19.931], [0.206, 1.284, 19.694], [-5.074, 6.533, 19.726], [-2.361, 3.817, 19.861], [-5.493, 8.949, 21.173], [-2.768, 6.222, 21.198], [-0.005, 3.464, 21.35], [-3.516, 11.001, 21.126], [-0.746, 8.228, 21.175], [2.024, 5.473, 21.314]]}, "structure_relaxed_in_r2scan": {"lattice_angstrom": [[4.012, 4.012, 0.0], [-8.024, 8.024, 0.0], [-1.453, -0.352, 39.632]], "species": ["Pt", "Pt", "Pt", "Pt", "Pt", "Pt", "P", "Al", "Al", "Pt", "Pt", "Pt", "Pt", "Al", "Pt", "Pt", "Pt", "Pt", "Al", "Al", "P", "P", "Al", "Pt", "Pt", "Pt", "Pt", "P", "P", "P", "P", "P", "In", "In", "In", "In", "P", "P", "P", "P", "Al", "Al", "Al", "Al", "P", "P", "P", "P", "In", "In", "In", "In", "P", "P", "P", "P", "Al", "Al", "Al", "Al", "P", "P", "P", "P", "In", "In", "In", "In", "P", "P", "P", "P", "Al", "Al", "Al", "Al", "P", "P", "P", "P", "In", "In", "In", "In", "P", "P", "P", "P", "Al", "Al", "Pt", "Pt", "Pt", "P", "Pt", "Al", "Al", "Pt", "P", "Pt", "Pt", "Pt", "Pt", "Al", "P", "Pt", "Pt", "Pt", "Pt", "Pt", "Pt", "Pt", "Pt", "Pt", "P", "Pt", "Pt", "Pt", "Pt", "Pt", "Pt", "Pt", "Pt", "Pt", "Pt", "Pt", "Pt", "Pt", "Pt", "Pt", "Pt", "Pt", "Pt"], "cartesian_positions_angstrom": [[-1.711, 8.915, -17.081], [-0.988, 4.207, -17.055], [-3.657, 6.974, -17.014], [1.049, 6.168, -16.897], [-6.177, 9.503, -16.762], [-4.194, 11.513, -16.662], [-5.896, 7.159, -16.232], [-0.595, 1.937, -15.868], [-1.314, 6.656, -15.885], [-3.418, 4.587, -15.708], [1.323, 3.856, -15.463], [-4.424, 8.472, -14.766], [-1.799, 9.526, -14.407], [-4.769, 10.988, -14.28], [-0.984, 4.634, -14.322], [1.376, 6.359, -14.021], [1.046, 1.579, -13.906], [-2.411, 6.917, -13.517], [-3.693, 4.622, -13.296], [-5.774, 7.502, -12.956], [-0.778, 2.093, -12.664], [-0.452, 6.037, -12.592], [-3.39, 9.213, -12.527], [3.916, 3.912, -12.05], [-0.369, 4.032, -11.478], [-4.078, 7.25, -11.048], [-5.27, 9.782, -10.911], [-4.007, 4.864, -10.941], [1.847, 3.895, -10.719], [-6.286, 7.814, -10.358], [-1.927, 8.048, -10.088], [-2.174, 4.017, -10.031], [1.926, 5.744, -8.778], [-6.052, 6.03, -8.505], [-1.909, 6.008, -8.482], [1.974, 2.059, -8.444], [0.093, 5.99, -6.978], [-3.998, 6.04, -6.994], [-4.024, 10.038, -6.941], [-0.109, 1.992, -7.072], [0.0, 8.024, -5.692], [-4.012, 8.024, -5.692], [0.0, 0.0, -5.692], [0.0, 4.012, -5.692], [-2.006, 8.024, -4.398], [-6.018, 8.024, -4.398], [2.006, 4.012, -4.398], [-2.006, 4.012, -4.398], [-2.006, 6.018, -2.846], [-2.006, 10.03, -2.846], [2.006, 2.006, -2.846], [2.006, 6.018, -2.846], [0.0, 6.018, -1.294], [-4.012, 6.018, -1.294], [-4.012, 10.03, -1.294], [0.0, 2.006, -1.294], [0.0, 8.024, 0.0], [-4.012, 8.024, 0.0], [0.0, 0.0, 0.0], [0.0, 4.012, 0.0], [-2.006, 8.024, 1.294], [-6.018, 8.024, 1.294], [2.006, 4.012, 1.294], [-2.006, 4.012, 1.294], [-2.006, 6.018, 2.846], [-2.006, 10.03, 2.846], [2.006, 2.006, 2.846], [2.006, 6.018, 2.846], [0.0, 6.018, 4.398], [-4.012, 6.018, 4.398], [-4.012, 10.03, 4.398], [0.0, 2.006, 4.398], [0.0, 8.024, 5.692], [-4.012, 8.024, 5.692], [0.0, 0.0, 5.692], [0.0, 4.012, 5.692], [-2.019, 8.084, 6.997], [-6.036, 8.05, 7.013], [2.018, 3.924, 6.963], [-1.998, 4.007, 6.983], [-1.922, 1.918, 8.46], [-1.921, 6.059, 8.493], [-6.002, 6.072, 8.604], [1.956, 1.993, 8.652], [0.091, 5.994, 10.009], [-3.965, 6.067, 10.135], [-4.052, 9.933, 10.224], [-0.08, 2.087, 10.219], [-2.999, 3.952, 11.004], [-3.334, 8.0, 11.522], [-0.343, 4.144, 11.522], [-8.039, 8.025, 11.303], [-1.059, 8.893, 12.008], [1.93, 3.892, 12.167], [-5.171, 9.786, 12.67], [-0.942, 6.607, 13.196], [-6.611, 7.032, 13.178], [-2.557, 4.556, 13.385], [-0.867, 2.976, 13.466], [-4.197, 7.054, 13.655], [1.376, 5.522, 13.73], [0.292, 1.123, 14.092], [-2.11, 8.671, 14.388], [2.31, 3.266, 14.636], [-4.004, 5.203, 15.236], [-5.327, 8.851, 15.419], [-3.36, 10.874, 15.534], [-0.179, 3.722, 15.483], [-1.776, 6.101, 15.562], [-3.199, 3.192, 15.973], [-4.918, 6.447, 16.868], [0.235, 1.231, 16.863], [-3.024, 8.529, 16.934], [2.242, 3.224, 16.994], [-0.402, 5.826, 17.503], [1.899, 5.656, 18.123], [-3.412, 10.909, 18.31], [-0.58, 8.156, 18.232], [-0.134, 3.593, 18.233], [-5.413, 8.859, 18.296], [-2.607, 6.138, 18.299], [2.243, 3.233, 19.8], [-3.085, 8.564, 19.714], [-0.315, 5.844, 19.881], [0.242, 1.268, 19.687], [-5.072, 6.536, 19.696], [-2.355, 3.848, 19.77], [-5.45, 8.935, 21.154], [-2.764, 6.218, 21.152], [0.008, 3.486, 21.291], [-3.462, 10.976, 21.083], [-0.742, 8.219, 21.128], [2.025, 5.51, 21.221]]}}, {"contact_face": "(111)", "contact_strains_percent": [1.8, -2.0], "area_angstrom2": 80.5, "formula": "Al26In20P49Pt72", "electron_barrier_eV": 1.17, "hole_barrier_eV": 1.06, "interface_energy_J_per_m2": -1.4, "rough_electron_barriers_at_the_semiconductors_upper_and_lower_faces_from_the_field_in_its_middle_eV": [1.28, 1.06], "depth_of_the_deepest_atom_whose_bonding_differs_from_the_bulks_angstrom": 3.9, "k_mesh": [6, 2, 1], "largest_force_eV_per_angstrom": 0.036, "relaxation_settled": true, "thickest_mixed_layer_angstrom": 6.4, "contact_atoms": 72, "contact_atoms_over_3.6_angstrom_from_the_semiconductors": 20, "structure_from_the_learned_potential": {"lattice_angstrom": [[4.012, 4.012, 0.0], [-12.035, 8.024, 0.0], [-0.439, 2.946, 39.753]], "species": ["Pt", "Pt", "Pt", "Pt", "Pt", "Pt", "Pt", "Pt", "Pt", "Pt", "Pt", "Pt", "P", "Al", "Al", "Pt", "Pt", "Pt", "Pt", "Pt", "Pt", "Pt", "Pt", "P", "P", "P", "P", "Pt", "Pt", "Al", "Pt", "Al", "Pt", "Al", "Pt", "P", "P", "P", "P", "P", "In", "In", "In", "In", "In", "P", "P", "P", "P", "P", "Al", "Al", "Al", "Al", "Al", "P", "P", "P", "P", "P", "In", "In", "In", "In", "In", "P", "P", "P", "P", "P", "Al", "Al", "Al", "Al", "Al", "P", "P", "P", "P", "P", "In", "In", "In", "In", "In", "P", "P", "P", "P", "P", "Al", "Al", "Al", "Al", "Al", "P", "P", "P", "P", "P", "In", "In", "In", "In", "In", "P", "P", "Pt", "P", "P", "P", "Pt", "Pt", "Pt", "Pt", "P", "Pt", "Pt", "Pt", "Al", "Al", "Al", "Pt", "Al", "Pt", "Pt", "Al", "Pt", "Pt", "Pt", "P", "Pt", "P", "Pt", "Pt", "Pt", "Pt", "Pt", "Pt", "Pt", "Pt", "Al", "P", "Pt", "Pt", "Pt", "Pt", "Pt", "Pt", "Pt", "Pt", "Pt", "Pt", "Pt", "Pt", "Pt", "Pt", "Pt", "Pt", "Pt", "Pt", "Pt", "Pt", "Pt", "Pt", "Pt", "Pt"], "cartesian_positions_angstrom": [[0.006, 0.497, -16.779], [2.033, 2.507, -16.744], [-6.691, 7.11, -16.724], [-1.299, 5.8, -16.676], [-6.006, 4.47, -16.714], [1.33, 5.089, -16.641], [-9.324, 7.909, -16.746], [-3.971, 6.432, -16.487], [-0.692, 3.121, -16.626], [-7.314, 9.884, -16.72], [-3.396, 3.747, -16.565], [-4.618, 9.219, -16.591], [-5.296, 7.727, -15.018], [-2.368, 4.944, -14.67], [-9.743, 6.577, -14.745], [-5.363, 3.38, -14.396], [2.795, 3.818, -14.39], [1.465, 0.991, -14.45], [-7.54, 8.335, -14.386], [-2.352, 2.421, -14.293], [0.105, 3.92, -14.044], [-3.934, 6.703, -13.527], [-7.862, 5.73, -13.023], [-3.923, 2.673, -12.707], [-8.808, 9.933, -13.264], [-5.634, 5.227, -13.021], [-0.368, 1.804, -13.264], [-6.501, 10.134, -12.46], [-1.755, 5.442, -12.265], [-7.635, 7.806, -11.798], [3.758, 4.149, -11.674], [-0.039, 3.767, -11.56], [-4.188, 4.544, -11.323], [-3.97, 7.938, -11.344], [-9.172, 9.638, -10.981], [-10.252, 7.676, -10.659], [-2.089, 4.103, -10.203], [1.917, 3.979, -10.266], [-5.971, 7.903, -10.078], [-2.024, 8.008, -9.999], [-2.054, 2.0, -8.676], [-6.032, 10.043, -8.644], [-1.972, 5.989, -8.502], [-6.03, 5.972, -8.46], [2.013, 2.04, -8.469], [-8.083, 6.033, -6.99], [0.043, 6.013, -6.981], [-3.996, 6.012, -6.959], [-7.986, 10.04, -6.98], [-0.054, 1.99, -7.044], [-8.024, 8.024, -5.692], [-4.012, 4.012, -5.692], [-4.012, 8.024, -5.692], [0.0, 0.0, -5.692], [0.0, 4.012, -5.692], [-10.03, 8.024, -4.398], [-2.006, 8.024, -4.398], [-6.018, 8.024, -4.398], [2.006, 4.012, -4.398], [-2.006, 4.012, -4.398], [-6.018, 10.03, -2.846], [-2.006, 6.018, -2.846], [-6.018, 6.018, -2.846], [2.006, 2.006, -2.846], [-2.006, 2.006, -2.846], [-8.024, 6.018, -1.294], [0.0, 6.018, -1.294], [-4.012, 6.018, -1.294], [-8.024, 10.03, -1.294], [0.0, 2.006, -1.294], [-8.024, 8.024, 0.0], [-4.012, 4.012, 0.0], [-4.012, 8.024, 0.0], [0.0, 0.0, 0.0], [0.0, 4.012, 0.0], [-10.03, 8.024, 1.294], [-2.006, 8.024, 1.294], [-6.018, 8.024, 1.294], [2.006, 4.012, 1.294], [-2.006, 4.012, 1.294], [-6.018, 10.03, 2.846], [-2.006, 6.018, 2.846], [-6.018, 6.018, 2.846], [2.006, 2.006, 2.846], [-2.006, 2.006, 2.846], [-8.024, 6.018, 4.398], [0.0, 6.018, 4.398], [-4.012, 6.018, 4.398], [-8.024, 10.03, 4.398], [0.0, 2.006, 4.398], [-8.024, 8.024, 5.692], [-4.012, 4.012, 5.692], [-4.012, 8.024, 5.692], [0.0, 0.0, 5.692], [0.0, 4.012, 5.692], [-10.022, 8.064, 6.969], [-2.008, 8.106, 7.135], [-6.028, 7.993, 6.893], [2.036, 3.922, 6.964], [-2.032, 3.958, 6.976], [-6.088, 10.008, 8.397], [-2.266, 5.937, 8.565], [-1.85, 1.908, 8.519], [-10.033, 9.997, 8.635], [-5.775, 6.237, 8.732], [-0.015, 5.379, 9.744], [-7.962, 9.864, 10.144], [-3.921, 7.436, 10.293], [0.035, 1.852, 10.299], [-8.44, 5.761, 10.416], [-3.974, 3.153, 10.914], [-7.135, 7.699, 10.829], [-2.838, 5.076, 11.279], [-11.561, 7.829, 11.36], [0.147, 3.83, 11.489], [-1.986, 7.16, 11.733], [-6.853, 5.236, 12.142], [-2.367, 2.434, 12.38], [-5.802, 9.828, 12.352], [-5.23, 7.186, 12.452], [-9.175, 8.474, 12.199], [2.427, 3.953, 12.731], [1.01, 1.803, 13.164], [-1.931, 4.766, 13.676], [-2.398, 7.275, 13.992], [-7.678, 7.279, 13.735], [-3.952, 2.913, 14.185], [-4.583, 5.421, 14.047], [0.558, 4.516, 14.289], [-8.1, 10.209, 14.14], [-6.159, 8.993, 14.534], [-1.411, 2.588, 14.919], [-10.949, 8.188, 14.823], [-1.144, 5.876, 16.117], [1.372, 2.314, 15.893], [-4.455, 9.507, 15.971], [-3.704, 6.884, 16.274], [-9.044, 8.138, 16.047], [3.231, 4.212, 16.041], [-3.338, 4.123, 16.213], [-6.357, 7.373, 16.167], [-5.859, 4.725, 16.287], [-0.384, 3.674, 16.676], [-7.566, 8.565, 18.372], [-4.914, 7.922, 18.482], [-9.573, 6.548, 18.347], [-6.935, 5.862, 18.366], [-4.283, 5.219, 18.491], [-1.607, 4.502, 18.494], [1.248, 3.875, 18.275], [-2.198, 7.209, 18.497], [-3.55, 2.481, 18.424], [-0.868, 1.843, 18.233], [-10.202, 9.184, 18.351], [-8.163, 11.184, 18.376], [-8.007, 6.966, 20.783], [-5.351, 6.309, 20.735], [-5.999, 9.004, 20.744], [-3.361, 8.317, 20.807], [-4.69, 3.618, 20.775], [-1.984, 2.94, 20.704], [0.716, 2.278, 20.663], [-2.668, 5.625, 20.824], [0.039, 4.956, 20.707], [2.712, 4.313, 20.628], [-10.644, 7.654, 20.674], [-8.649, 9.646, 20.73]]}, "structure_relaxed_in_r2scan": {"lattice_angstrom": [[4.012, 4.012, 0.0], [-12.035, 8.024, 0.0], [-0.619, 3.079, 39.635]], "species": ["Pt", "Pt", "Pt", "Pt", "Pt", "Pt", "Pt", "Pt", "Pt", "Pt", "Pt", "Pt", "P", "Al", "Al", "Pt", "Pt", "Pt", "Pt", "Pt", "Pt", "Pt", "Pt", "P", "P", "P", "P", "Pt", "Pt", "Al", "Pt", "Al", "Pt", "Al", "Pt", "P", "P", "P", "P", "P", "In", "In", "In", "In", "In", "P", "P", "P", "P", "P", "Al", "Al", "Al", "Al", "Al", "P", "P", "P", "P", "P", "In", "In", "In", "In", "In", "P", "P", "P", "P", "P", "Al", "Al", "Al", "Al", "Al", "P", "P", "P", "P", "P", "In", "In", "In", "In", "In", "P", "P", "P", "P", "P", "Al", "Al", "Al", "Al", "Al", "P", "P", "P", "P", "P", "In", "In", "In", "In", "In", "P", "P", "Pt", "P", "P", "P", "Pt", "Pt", "Pt", "Pt", "P", "Pt", "Pt", "Pt", "Al", "Al", "Al", "Pt", "Al", "Pt", "Pt", "Al", "Pt", "Pt", "Pt", "P", "Pt", "P", "Pt", "Pt", "Pt", "Pt", "Pt", "Pt", "Pt", "Pt", "Al", "P", "Pt", "Pt", "Pt", "Pt", "Pt", "Pt", "Pt", "Pt", "Pt", "Pt", "Pt", "Pt", "Pt", "Pt", "Pt", "Pt", "Pt", "Pt", "Pt", "Pt", "Pt", "Pt", "Pt", "Pt"], "cartesian_positions_angstrom": [[0.018, 0.527, -16.748], [2.034, 2.546, -16.67], [-6.678, 7.133, -16.71], [-1.265, 5.844, -16.666], [-5.972, 4.497, -16.772], [1.371, 5.12, -16.587], [-9.321, 7.961, -16.719], [-3.938, 6.47, -16.477], [-0.707, 3.167, -16.61], [-7.296, 9.933, -16.716], [-3.38, 3.784, -16.546], [-4.602, 9.265, -16.566], [-5.282, 7.767, -15.044], [-2.34, 4.978, -14.65], [-9.8, 6.586, -14.728], [-5.44, 3.445, -14.425], [2.796, 3.849, -14.342], [1.393, 1.002, -14.415], [-7.546, 8.379, -14.427], [-2.342, 2.487, -14.267], [0.12, 3.919, -14.103], [-3.966, 6.719, -13.543], [-7.883, 5.77, -12.991], [-3.998, 2.676, -12.78], [-8.836, 9.929, -13.305], [-5.647, 5.266, -12.988], [-0.392, 1.85, -13.175], [-6.566, 10.11, -12.439], [-1.796, 5.476, -12.216], [-7.543, 7.805, -11.784], [3.758, 4.157, -11.633], [-0.07, 3.791, -11.571], [-4.201, 4.476, -11.321], [-3.993, 7.966, -11.342], [-9.121, 9.553, -11.002], [-10.229, 7.623, -10.641], [-2.099, 4.086, -10.198], [1.885, 4.024, -10.274], [-5.942, 7.872, -10.035], [-2.048, 7.979, -9.994], [-2.049, 1.99, -8.655], [-6.043, 10.011, -8.637], [-1.972, 5.966, -8.492], [-6.036, 5.938, -8.438], [2.009, 2.11, -8.519], [-8.094, 6.025, -6.983], [0.041, 6.013, -6.977], [-3.993, 6.006, -6.955], [-8.003, 10.038, -6.995], [-0.038, 1.991, -7.055], [-8.024, 8.024, -5.692], [-4.012, 4.012, -5.692], [-4.012, 8.024, -5.692], [0.0, 0.0, -5.692], [0.0, 4.012, -5.692], [-10.03, 8.024, -4.398], [-2.006, 8.024, -4.398], [-6.018, 8.024, -4.398], [2.006, 4.012, -4.398], [-2.006, 4.012, -4.398], [-6.018, 10.03, -2.846], [-2.006, 6.018, -2.846], [-6.018, 6.018, -2.846], [2.006, 2.006, -2.846], [-2.006, 2.006, -2.846], [-8.024, 6.018, -1.294], [0.0, 6.018, -1.294], [-4.012, 6.018, -1.294], [-8.024, 10.03, -1.294], [0.0, 2.006, -1.294], [-8.024, 8.024, 0.0], [-4.012, 4.012, 0.0], [-4.012, 8.024, 0.0], [0.0, 0.0, 0.0], [0.0, 4.012, 0.0], [-10.03, 8.024, 1.294], [-2.006, 8.024, 1.294], [-6.018, 8.024, 1.294], [2.006, 4.012, 1.294], [-2.006, 4.012, 1.294], [-6.018, 10.03, 2.846], [-2.006, 6.018, 2.846], [-6.018, 6.018, 2.846], [2.006, 2.006, 2.846], [-2.006, 2.006, 2.846], [-8.024, 6.018, 4.398], [0.0, 6.018, 4.398], [-4.012, 6.018, 4.398], [-8.024, 10.03, 4.398], [0.0, 2.006, 4.398], [-8.024, 8.024, 5.692], [-4.012, 4.012, 5.692], [-4.012, 8.024, 5.692], [0.0, 0.0, 5.692], [0.0, 4.012, 5.692], [-10.023, 8.086, 6.958], [-1.996, 8.14, 7.144], [-6.026, 7.999, 6.899], [2.03, 3.927, 6.978], [-2.024, 3.954, 6.992], [-6.071, 10.039, 8.359], [-2.179, 5.96, 8.546], [-1.848, 1.903, 8.53], [-10.004, 9.996, 8.644], [-5.731, 6.28, 8.78], [0.019, 5.362, 9.827], [-7.911, 9.859, 10.088], [-3.79, 7.426, 10.273], [0.062, 1.807, 10.296], [-8.385, 5.741, 10.319], [-3.926, 3.161, 10.946], [-7.246, 7.749, 10.928], [-2.683, 5.02, 11.248], [-11.57, 7.783, 11.375], [0.144, 3.761, 11.539], [-1.922, 7.136, 11.766], [-6.862, 5.222, 12.147], [-2.334, 2.445, 12.432], [-5.699, 9.749, 12.343], [-5.201, 7.15, 12.372], [-9.236, 8.382, 12.322], [2.423, 3.919, 12.754], [1.002, 1.744, 13.212], [-1.946, 4.73, 13.763], [-2.408, 7.268, 13.999], [-7.655, 7.197, 13.778], [-3.965, 2.887, 14.198], [-4.568, 5.42, 13.998], [0.548, 4.479, 14.323], [-8.07, 10.138, 14.182], [-6.127, 8.946, 14.507], [-1.444, 2.502, 15.012], [-10.99, 8.141, 14.879], [-1.153, 5.916, 16.145], [1.315, 2.216, 15.91], [-4.452, 9.492, 15.934], [-3.73, 6.853, 16.255], [-9.047, 8.104, 16.054], [3.159, 4.06, 16.02], [-3.316, 4.139, 16.203], [-6.359, 7.363, 16.172], [-5.838, 4.732, 16.261], [-0.364, 3.717, 16.627], [-7.559, 8.56, 18.354], [-4.911, 7.91, 18.45], [-9.555, 6.538, 18.348], [-6.919, 5.825, 18.331], [-4.278, 5.192, 18.485], [-1.57, 4.484, 18.465], [1.247, 3.881, 18.231], [-2.19, 7.186, 18.462], [-3.53, 2.48, 18.398], [-0.842, 1.817, 18.138], [-10.185, 9.155, 18.366], [-8.134, 11.167, 18.38], [-8.09, 7.048, 20.686], [-5.422, 6.394, 20.65], [-6.06, 9.101, 20.668], [-3.42, 8.394, 20.724], [-4.759, 3.683, 20.738], [-2.063, 3.007, 20.654], [0.637, 2.38, 20.582], [-2.747, 5.685, 20.754], [-0.033, 5.041, 20.664], [2.636, 4.409, 20.56], [-10.737, 7.747, 20.651], [-8.737, 9.727, 20.665]]}}, {"contact_face": "(110)", "contact_strains_percent": [1.8, -4.0], "area_angstrom2": 64.4, "formula": "Al23In16P36Pt51", "electron_barrier_eV": 1.21, "hole_barrier_eV": 1.02, "interface_energy_J_per_m2": -1.54, "rough_electron_barriers_at_the_semiconductors_upper_and_lower_faces_from_the_field_in_its_middle_eV": [0.98, 1.44], "depth_of_the_deepest_atom_whose_bonding_differs_from_the_bulks_angstrom": 4.3, "k_mesh": [4, 4, 1], "largest_force_eV_per_angstrom": 0.119, "relaxation_settled": true, "thickest_mixed_layer_angstrom": 4.9, "contact_atoms": 51, "contact_atoms_over_3.6_angstrom_from_the_semiconductors": 13, "structure_from_the_learned_potential": {"lattice_angstrom": [[8.024, 0.0, 0.0], [0.0, 8.024, 0.0], [-3.792, 0.634, 37.654]], "species": ["Pt", "Pt", "Pt", "Pt", "Pt", "Pt", "Al", "Pt", "Pt", "Pt", "Pt", "Pt", "Al", "Pt", "Pt", "P", "P", "P", "P", "Pt", "Pt", "Pt", "Pt", "Al", "Al", "Al", "P", "P", "P", "P", "In", "In", "In", "In", "P", "P", "P", "P", "Al", "Al", "Al", "Al", "P", "P", "P", "P", "In", "In", "In", "In", "P", "P", "P", "P", "Al", "Al", "Al", "Al", "P", "P", "P", "P", "In", "In", "In", "In", "P", "P", "P", "P", "Al", "Al", "Al", "Al", "P", "P", "P", "P", "In", "In", "In", "In", "P", "P", "P", "P", "Pt", "Pt", "Pt", "Al", "Pt", "Al", "Pt", "Al", "Al", "Pt", "Pt", "Pt", "Pt", "Pt", "Pt", "Al", "Pt", "Pt", "Pt", "Pt", "Pt", "Al", "Pt", "Pt", "Pt", "Pt", "Pt", "Pt", "Pt", "Pt", "Pt", "Pt", "Pt", "Pt", "Pt", "Pt", "Pt", "Pt", "Pt", "Pt"], "cartesian_positions_angstrom": [[7.459, 4.295, -16.747], [3.451, 6.95, -16.714], [3.41, 4.273, -16.687], [3.483, 1.566, -16.598], [7.43, 1.623, -16.591], [7.403, 6.954, -16.548], [1.276, 0.267, -15.61], [1.433, 5.718, -15.224], [1.451, 2.823, -15.198], [5.387, 2.988, -15.192], [5.352, 5.737, -15.057], [6.19, 0.351, -14.492], [7.462, 4.225, -14.328], [3.301, 0.158, -14.21], [3.401, 4.301, -13.786], [2.498, 2.088, -13.179], [5.918, 2.155, -13.14], [2.365, 6.328, -13.125], [5.794, 6.685, -13.028], [0.028, 6.23, -12.816], [0.163, 2.152, -12.809], [4.256, 2.615, -11.647], [4.097, 7.453, -11.532], [3.935, 5.029, -11.402], [0.056, 4.168, -11.387], [0.01, 0.155, -11.255], [5.938, 3.996, -10.219], [2.148, 8.02, -10.132], [2.111, 4.065, -10.118], [5.929, 8.001, -10.079], [5.961, 2.014, -8.569], [2.068, 2.001, -8.581], [5.999, 6.007, -8.534], [1.998, 6.081, -8.514], [-0.014, 6.006, -6.979], [0.007, 2.01, -7.04], [4.006, 6.014, -6.964], [4.011, 2.018, -6.958], [0.0, 0.0, -5.692], [8.024, 4.012, -5.692], [4.012, 8.024, -5.692], [4.012, 4.012, -5.692], [6.018, 0.0, -4.398], [6.018, 4.012, -4.398], [2.006, 0.0, -4.398], [2.006, 4.012, -4.398], [6.018, 6.018, -2.846], [6.018, 2.006, -2.846], [2.006, 6.018, -2.846], [2.006, 2.006, -2.846], [0.0, 6.018, -1.294], [0.0, 2.006, -1.294], [4.012, 6.018, -1.294], [4.012, 2.006, -1.294], [0.0, 0.0, 0.0], [8.024, 4.012, 0.0], [4.012, 8.024, 0.0], [4.012, 4.012, 0.0], [6.018, 0.0, 1.294], [6.018, 4.012, 1.294], [2.006, 0.0, 1.294], [2.006, 4.012, 1.294], [6.018, 6.018, 2.846], [6.018, 2.006, 2.846], [2.006, 6.018, 2.846], [2.006, 2.006, 2.846], [0.0, 6.018, 4.398], [0.0, 2.006, 4.398], [4.012, 6.018, 4.398], [4.012, 2.006, 4.398], [0.0, 0.0, 5.692], [8.024, 4.012, 5.692], [4.012, 8.024, 5.692], [4.012, 4.012, 5.692], [6.026, 0.057, 6.965], [6.023, 3.945, 7.023], [1.997, -0.138, 6.972], [1.999, 4.002, 7.0], [1.968, 1.892, 8.397], [6.111, 6.03, 8.481], [2.017, 5.929, 8.693], [5.9, 1.957, 8.739], [4.138, 6.432, 10.074], [4.038, 3.176, 10.33], [-0.011, 6.455, 10.352], [7.799, 3.261, 10.413], [7.608, 0.85, 10.657], [4.134, 0.726, 10.686], [1.9, 2.458, 10.897], [1.777, 0.004, 11.496], [4.6, 4.879, 11.759], [5.969, 7.425, 11.812], [7.413, 4.838, 12.071], [7.586, 2.225, 12.825], [3.75, 2.378, 12.783], [3.455, 7.098, 13.016], [1.62, 3.631, 13.548], [5.619, 0.866, 13.799], [1.524, 0.826, 13.822], [5.681, 3.556, 13.861], [5.878, 6.2, 13.889], [1.352, 6.126, 13.926], [3.535, 5.135, 15.01], [7.682, 7.55, 15.302], [3.574, 2.258, 15.239], [7.719, 4.86, 15.308], [7.648, 2.193, 15.337], [3.665, 7.676, 15.508], [5.596, 3.569, 16.694], [1.638, 3.571, 16.677], [5.603, 6.249, 16.64], [1.663, 6.252, 16.655], [5.586, 0.906, 16.678], [1.638, 0.9, 16.695], [3.612, 4.918, 18.032], [7.642, 4.889, 18.131], [3.607, 7.595, 18.126], [7.653, 7.575, 18.133], [3.6, 2.249, 18.157], [7.656, 2.232, 18.218], [1.641, 6.254, 19.587], [5.618, 6.242, 19.507], [1.674, 0.902, 19.68], [5.629, 0.895, 19.544], [1.637, 3.584, 19.592], [5.63, 3.577, 19.541]]}, "structure_relaxed_in_r2scan": {"lattice_angstrom": [[8.024, 0.0, 0.0], [0.0, 8.024, 0.0], [-3.788, 0.621, 37.664]], "species": ["Pt", "Pt", "Pt", "Pt", "Pt", "Pt", "Al", "Pt", "Pt", "Pt", "Pt", "Pt", "Al", "Pt", "Pt", "P", "P", "P", "P", "Pt", "Pt", "Pt", "Pt", "Al", "Al", "Al", "P", "P", "P", "P", "In", "In", "In", "In", "P", "P", "P", "P", "Al", "Al", "Al", "Al", "P", "P", "P", "P", "In", "In", "In", "In", "P", "P", "P", "P", "Al", "Al", "Al", "Al", "P", "P", "P", "P", "In", "In", "In", "In", "P", "P", "P", "P", "Al", "Al", "Al", "Al", "P", "P", "P", "P", "In", "In", "In", "In", "P", "P", "P", "P", "Pt", "Pt", "Pt", "Al", "Pt", "Al", "Pt", "Al", "Al", "Pt", "Pt", "Pt", "Pt", "Pt", "Pt", "Al", "Pt", "Pt", "Pt", "Pt", "Pt", "Al", "Pt", "Pt", "Pt", "Pt", "Pt", "Pt", "Pt", "Pt", "Pt", "Pt", "Pt", "Pt", "Pt", "Pt", "Pt", "Pt", "Pt", "Pt"], "cartesian_positions_angstrom": [[7.435, 4.3, -16.804], [3.384, 6.95, -16.795], [3.39, 4.268, -16.729], [3.433, 1.55, -16.615], [7.4, 1.605, -16.64], [7.355, 6.962, -16.572], [1.267, 0.265, -15.681], [1.394, 5.705, -15.275], [1.395, 2.85, -15.244], [5.389, 2.981, -15.263], [5.277, 5.787, -15.1], [6.338, 0.341, -14.449], [7.399, 4.269, -14.364], [3.248, 0.112, -14.26], [3.415, 4.311, -13.843], [2.386, 2.024, -13.276], [5.855, 2.148, -13.222], [2.349, 6.292, -13.137], [5.79, 6.667, -13.069], [0.019, 6.233, -12.828], [0.096, 2.177, -12.81], [4.144, 2.504, -11.768], [4.092, 7.404, -11.564], [3.935, 4.949, -11.393], [0.036, 4.19, -11.401], [0.043, 0.165, -11.276], [5.944, 4.027, -10.198], [2.162, 7.979, -10.125], [2.077, 4.028, -10.112], [5.936, 8.01, -10.116], [5.966, 2.011, -8.586], [2.069, 1.963, -8.578], [6.008, 6.021, -8.546], [2.008, 6.044, -8.507], [-0.012, 6.009, -6.982], [0.004, 2.006, -7.047], [4.02, 6.015, -6.97], [4.018, 2.019, -6.97], [0.0, 0.0, -5.692], [8.024, 4.012, -5.692], [4.012, 8.024, -5.692], [4.012, 4.012, -5.692], [6.018, 0.0, -4.398], [6.018, 4.012, -4.398], [2.006, 0.0, -4.398], [2.006, 4.012, -4.398], [6.018, 6.018, -2.846], [6.018, 2.006, -2.846], [2.006, 6.018, -2.846], [2.006, 2.006, -2.846], [0.0, 6.018, -1.294], [0.0, 2.006, -1.294], [4.012, 6.018, -1.294], [4.012, 2.006, -1.294], [0.0, 0.0, 0.0], [8.024, 4.012, 0.0], [4.012, 8.024, 0.0], [4.012, 4.012, 0.0], [6.018, 0.0, 1.294], [6.018, 4.012, 1.294], [2.006, 0.0, 1.294], [2.006, 4.012, 1.294], [6.018, 6.018, 2.846], [6.018, 2.006, 2.846], [2.006, 6.018, 2.846], [2.006, 2.006, 2.846], [0.0, 6.018, 4.398], [0.0, 2.006, 4.398], [4.012, 6.018, 4.398], [4.012, 2.006, 4.398], [0.0, 0.0, 5.692], [8.024, 4.012, 5.692], [4.012, 8.024, 5.692], [4.012, 4.012, 5.692], [6.029, 0.029, 6.968], [6.026, 3.944, 7.054], [1.997, -0.116, 6.994], [1.997, 4.048, 6.998], [1.974, 1.942, 8.387], [6.13, 6.027, 8.513], [2.011, 5.964, 8.703], [5.855, 1.93, 8.721], [4.134, 6.453, 10.086], [3.999, 3.233, 10.285], [0.01, 6.509, 10.394], [7.815, 3.328, 10.418], [7.6, 0.909, 10.637], [4.126, 0.758, 10.652], [1.888, 2.509, 10.908], [1.775, 0.065, 11.508], [4.621, 4.899, 11.777], [5.971, 7.49, 11.825], [7.492, 4.87, 12.15], [7.586, 2.228, 12.822], [3.774, 2.4, 12.752], [3.453, 7.125, 13.012], [1.649, 3.586, 13.554], [5.582, 0.896, 13.801], [1.502, 0.811, 13.847], [5.694, 3.586, 13.867], [5.887, 6.217, 13.876], [1.356, 6.124, 13.89], [3.498, 5.128, 15.014], [7.663, 7.558, 15.305], [3.566, 2.284, 15.229], [7.734, 4.873, 15.274], [7.646, 2.193, 15.343], [3.632, 7.671, 15.507], [5.595, 3.571, 16.653], [1.651, 3.585, 16.649], [5.586, 6.255, 16.625], [1.652, 6.269, 16.646], [5.564, 0.904, 16.663], [1.647, 0.911, 16.707], [3.625, 4.908, 17.99], [7.631, 4.893, 18.087], [3.583, 7.581, 18.127], [7.653, 7.581, 18.099], [3.592, 2.24, 18.152], [7.66, 2.231, 18.192], [1.628, 6.23, 19.576], [5.601, 6.217, 19.475], [1.636, 0.887, 19.679], [5.587, 0.879, 19.499], [1.626, 3.576, 19.568], [5.638, 3.557, 19.517]]}}, {"contact_face": "(111)", "contact_strains_percent": [-0.2, -4.0], "area_angstrom2": 96.6, "formula": "Al31In24P54Pt84", "electron_barrier_eV": 1.31, "hole_barrier_eV": 0.93, "interface_energy_J_per_m2": -1.55, "rough_electron_barriers_at_the_semiconductors_upper_and_lower_faces_from_the_field_in_its_middle_eV": [1.38, 1.23], "depth_of_the_deepest_atom_whose_bonding_differs_from_the_bulks_angstrom": 4.2, "k_mesh": [4, 2, 1], "largest_force_eV_per_angstrom": 0.096, "relaxation_settled": true, "thickest_mixed_layer_angstrom": 5.4, "contact_atoms": 84, "contact_atoms_over_3.6_angstrom_from_the_semiconductors": 20, "structure_from_the_learned_potential": {"lattice_angstrom": [[-8.024, 0.0, 0.0], [-4.012, -12.035, 0.0], [-3.212, 0.884, 38.36]], "species": ["Al", "Al", "Pt", "Pt", "Pt", "Pt", "Pt", "Pt", "Pt", "Pt", "Pt", "Pt", "Pt", "Pt", "Pt", "Pt", "Al", "Al", "Al", "Al", "Pt", "Al", "Pt", "Pt", "P", "P", "Pt", "Pt", "Pt", "Pt", "Pt", "Pt", "Pt", "Pt", "P", "P", "P", "P", "Pt", "In", "In", "In", "In", "In", "In", "P", "P", "P", "P", "P", "P", "Al", "Al", "Al", "Al", "Al", "Al", "P", "P", "P", "P", "P", "P", "In", "In", "In", "In", "In", "In", "P", "P", "P", "P", "P", "P", "Al", "Al", "Al", "Al", "Al", "Al", "P", "P", "P", "P", "P", "P", "In", "In", "In", "In", "In", "In", "P", "P", "P", "P", "P", "P", "Al", "Al", "Al", "Al", "Al", "Al", "P", "P", "P", "P", "P", "P", "In", "In", "In", "In", "In", "In", "P", "P", "P", "P", "P", "P", "P", "Al", "Pt", "Pt", "Pt", "Al", "Al", "Pt", "Pt", "Pt", "Pt", "P", "Pt", "Pt", "Pt", "Pt", "Pt", "Al", "P", "Pt", "Al", "Pt", "Al", "P", "P", "Pt", "Pt", "Pt", "Pt", "Pt", "Pt", "Pt", "Pt", "Pt", "Pt", "Pt", "Pt", "Pt", "Pt", "P", "Pt", "Pt", "Pt", "Pt", "Pt", "Pt", "Pt", "Pt", "Pt", "Pt", "Pt", "Pt", "Pt", "Pt", "Pt", "Pt", "Pt", "Pt", "Pt", "Pt", "Pt", "Pt", "Pt", "Pt", "Pt", "Pt", "Pt", "Pt", "Pt", "Pt"], "cartesian_positions_angstrom": [[-9.611, -7.959, -15.072], [-4.263, -3.206, -14.922], [-8.264, -5.617, -14.781], [-10.97, -10.435, -14.825], [-5.599, -10.303, -14.736], [-1.655, -3.22, -14.927], [-8.253, -0.855, -14.907], [-8.297, -10.449, -14.734], [-2.933, -0.801, -14.868], [-5.582, -5.673, -14.711], [-5.57, -0.911, -14.875], [-7.084, -8.027, -14.349], [-2.884, -5.622, -14.664], [-4.116, -8.022, -14.226], [-6.794, -3.274, -14.836], [-9.683, -8.902, -12.796], [-6.876, -11.004, -12.784], [-1.615, -1.504, -12.919], [-8.416, -4.027, -12.909], [-9.726, -11.439, -12.834], [-2.993, -3.788, -12.59], [-4.288, -6.03, -12.643], [-4.206, -11.198, -12.464], [-6.878, -5.784, -12.199], [-7.585, -7.965, -12.123], [-4.036, -8.92, -12.061], [-4.165, -1.209, -12.294], [-7.017, -1.785, -12.484], [-7.989, -9.92, -10.814], [-5.414, -3.451, -10.955], [-5.708, -7.975, -10.68], [-9.042, -2.72, -10.784], [-10.634, -8.104, -10.407], [-2.084, -0.022, -10.495], [-7.41, -4.441, -10.36], [-11.771, -12.61, -10.571], [-3.166, -3.698, -10.278], [-4.434, -0.134, -10.258], [-4.006, -5.803, -10.241], [-9.867, -9.773, -8.551], [-6.0, -1.887, -8.789], [-5.924, -9.911, -8.761], [-6.164, -6.348, -8.592], [-2.07, -1.75, -8.398], [-10.105, -6.494, -8.402], [-7.881, -10.02, -6.983], [-8.085, -6.024, -6.963], [-3.961, -10.055, -7.06], [-4.128, -6.003, -6.944], [-4.11, -2.001, -6.965], [-7.963, -2.0, -7.02], [-8.024, -8.024, -5.692], [-8.024, -4.012, -5.692], [-4.012, -8.024, -5.692], [-4.012, -4.012, -5.692], [-8.024, -12.035, -5.692], [0.0, 0.0, -5.692], [-10.03, -8.024, -4.398], [-2.006, -4.012, -4.398], [-6.018, -8.024, -4.398], [-6.018, -4.012, -4.398], [-10.03, -12.035, -4.398], [-6.018, -12.035, -4.398], [-10.03, -10.03, -2.846], [-2.006, -6.018, -2.846], [-6.018, -10.03, -2.846], [-6.018, -6.018, -2.846], [-6.018, -2.006, -2.846], [-2.006, -2.006, -2.846], [-8.024, -10.03, -1.294], [-8.024, -6.018, -1.294], [-4.012, -10.03, -1.294], [-4.012, -6.018, -1.294], [-4.012, -2.006, -1.294], [-8.024, -2.006, -1.294], [-8.024, -8.024, 0.0], [-8.024, -4.012, 0.0], [-4.012, -8.024, 0.0], [-4.012, -4.012, 0.0], [-8.024, -12.035, 0.0], [0.0, 0.0, 0.0], [-10.03, -8.024, 1.294], [-2.006, -4.012, 1.294], [-6.018, -8.024, 1.294], [-6.018, -4.012, 1.294], [-10.03, -12.035, 1.294], [-6.018, -12.035, 1.294], [-10.03, -10.03, 2.846], [-2.006, -6.018, 2.846], [-6.018, -10.03, 2.846], [-6.018, -6.018, 2.846], [-6.018, -2.006, 2.846], [-2.006, -2.006, 2.846], [-8.024, -10.03, 4.398], [-8.024, -6.018, 4.398], [-4.012, -10.03, 4.398], [-4.012, -6.018, 4.398], [-4.012, -2.006, 4.398], [-8.024, -2.006, 4.398], [-8.024, -8.024, 5.692], [-8.024, -4.012, 5.692], [-4.012, -8.024, 5.692], [-4.012, -4.012, 5.692], [-8.024, -12.035, 5.692], [0.0, 0.0, 5.692], [-10.041, -8.065, 6.954], [-1.999, -3.967, 6.99], [-6.012, -8.027, 6.977], [-6.027, -3.975, 7.031], [-10.02, -12.1, 6.996], [-6.019, -12.067, 6.941], [-2.038, -6.027, 8.455], [-5.862, -10.076, 8.486], [-10.092, -10.077, 8.516], [-6.059, -6.013, 8.547], [-2.105, -1.963, 8.606], [-5.96, -2.008, 8.713], [-7.949, -10.175, 9.89], [-4.02, -5.987, 9.978], [-8.068, -1.646, 10.062], [-8.121, -6.22, 10.08], [-3.988, -10.115, 10.258], [-3.966, -1.994, 10.393], [-7.97, -8.232, 10.961], [-3.9, -7.947, 11.357], [-7.931, -11.835, 11.443], [-4.123, -4.188, 11.424], [-4.046, -11.971, 11.689], [-8.685, -3.058, 11.779], [-10.002, -10.737, 12.208], [-8.76, -5.49, 12.309], [-6.293, -7.852, 12.51], [-9.686, -8.196, 12.508], [-2.819, -2.077, 12.576], [-5.398, -5.705, 12.736], [-6.726, -3.9, 13.213], [-3.229, -5.92, 13.347], [-7.566, -10.082, 13.573], [-8.361, -1.689, 13.869], [-4.972, -0.323, 13.93], [-1.709, -3.992, 14.183], [-5.456, -9.371, 14.158], [-3.653, -10.855, 14.179], [-2.345, -0.165, 14.145], [-4.38, -3.45, 14.458], [-7.423, -5.827, 14.614], [-10.073, -9.21, 14.614], [-6.222, -2.006, 14.715], [-5.217, -7.119, 14.876], [-9.555, -7.009, 14.998], [-2.275, -2.511, 16.133], [-6.1, -9.623, 16.327], [-8.861, -4.85, 16.46], [-0.85, -0.078, 16.33], [-5.998, -4.829, 16.545], [-3.477, -9.116, 16.433], [-8.801, -9.702, 16.396], [-6.174, -0.082, 16.402], [-3.512, -0.096, 16.35], [-7.456, -2.497, 16.528], [-3.445, -6.272, 16.688], [-7.4, -7.294, 16.665], [-3.846, -4.077, 16.633], [-3.525, -3.242, 18.716], [-6.194, -3.215, 18.861], [-4.825, -5.686, 18.972], [-8.858, -3.236, 18.786], [-7.491, -5.639, 18.888], [-6.12, -8.043, 18.876], [-2.108, -5.656, 18.928], [-8.821, -8.034, 18.849], [-7.485, -10.433, 18.737], [-3.458, -8.034, 18.902], [-10.16, -10.422, 18.747], [-4.84, -0.832, 18.685], [-4.808, -10.417, 18.672], [-7.508, -0.782, 18.762], [-2.173, -0.809, 18.657], [-4.825, -3.977, 21.178], [-7.521, -3.977, 21.302], [-6.195, -6.364, 21.37], [-2.148, -3.975, 21.192], [-8.825, -6.41, 21.387], [-7.498, -8.769, 21.248], [-3.458, -6.392, 21.304], [-10.141, -8.773, 21.274], [-8.827, -11.174, 21.164], [-4.825, -8.779, 21.24], [-11.514, -11.161, 21.102], [-6.194, -1.551, 21.133], [-6.15, -11.177, 21.104], [-0.836, -1.57, 21.077], [-3.506, -1.556, 21.053]]}, "structure_relaxed_in_r2scan": {"lattice_angstrom": [[-8.024, 0.0, 0.0], [-4.012, -12.035, 0.0], [-3.131, 0.818, 38.43]], "species": ["Al", "Al", "Pt", "Pt", "Pt", "Pt", "Pt", "Pt", "Pt", "Pt", "Pt", "Pt", "Pt", "Pt", "Pt", "Pt", "Al", "Al", "Al", "Al", "Pt", "Al", "Pt", "Pt", "P", "P", "Pt", "Pt", "Pt", "Pt", "Pt", "Pt", "Pt", "Pt", "P", "P", "P", "P", "Pt", "In", "In", "In", "In", "In", "In", "P", "P", "P", "P", "P", "P", "Al", "Al", "Al", "Al", "Al", "Al", "P", "P", "P", "P", "P", "P", "In", "In", "In", "In", "In", "In", "P", "P", "P", "P", "P", "P", "Al", "Al", "Al", "Al", "Al", "Al", "P", "P", "P", "P", "P", "P", "In", "In", "In", "In", "In", "In", "P", "P", "P", "P", "P", "P", "Al", "Al", "Al", "Al", "Al", "Al", "P", "P", "P", "P", "P", "P", "In", "In", "In", "In", "In", "In", "P", "P", "P", "P", "P", "P", "P", "Al", "Pt", "Pt", "Pt", "Al", "Al", "Pt", "Pt", "Pt", "Pt", "P", "Pt", "Pt", "Pt", "Pt", "Pt", "Al", "P", "Pt", "Al", "Pt", "Al", "P", "P", "Pt", "Pt", "Pt", "Pt", "Pt", "Pt", "Pt", "Pt", "Pt", "Pt", "Pt", "Pt", "Pt", "Pt", "P", "Pt", "Pt", "Pt", "Pt", "Pt", "Pt", "Pt", "Pt", "Pt", "Pt", "Pt", "Pt", "Pt", "Pt", "Pt", "Pt", "Pt", "Pt", "Pt", "Pt", "Pt", "Pt", "Pt", "Pt", "Pt", "Pt", "Pt", "Pt", "Pt", "Pt"], "cartesian_positions_angstrom": [[-9.722, -7.936, -15.134], [-4.324, -3.216, -15.035], [-8.411, -5.626, -14.838], [-11.036, -10.409, -14.888], [-5.662, -10.287, -14.756], [-1.679, -3.194, -15.018], [-8.31, -0.831, -14.965], [-8.362, -10.486, -14.791], [-2.994, -0.804, -14.85], [-5.748, -5.773, -14.698], [-5.629, -0.916, -14.941], [-7.214, -8.058, -14.326], [-3.042, -5.574, -14.724], [-4.18, -7.998, -14.176], [-6.848, -3.304, -14.888], [-9.714, -8.924, -12.866], [-6.945, -10.98, -12.799], [-1.623, -1.448, -12.939], [-8.433, -3.991, -12.966], [-9.788, -11.472, -12.921], [-3.04, -3.674, -12.711], [-4.43, -5.828, -12.655], [-4.225, -11.136, -12.492], [-6.981, -5.767, -12.093], [-7.688, -7.938, -12.099], [-4.018, -8.859, -12.021], [-4.221, -1.136, -12.193], [-7.017, -1.777, -12.533], [-8.023, -9.874, -10.764], [-5.422, -3.604, -10.987], [-5.719, -7.993, -10.696], [-9.097, -2.697, -10.825], [-10.434, -8.144, -10.433], [-2.095, 0.04, -10.515], [-7.502, -4.387, -10.323], [-11.806, -12.602, -10.613], [-3.154, -3.776, -10.378], [-4.415, -0.076, -10.167], [-3.963, -5.9, -10.263], [-9.871, -9.78, -8.486], [-5.937, -1.976, -8.824], [-5.94, -9.902, -8.729], [-6.089, -6.449, -8.545], [-2.011, -1.733, -8.402], [-10.064, -6.464, -8.434], [-7.876, -10.022, -6.96], [-8.052, -6.024, -6.992], [-3.969, -10.052, -7.06], [-4.083, -6.01, -6.947], [-4.069, -2.004, -6.988], [-7.913, -2.002, -7.036], [-8.024, -8.024, -5.692], [-8.024, -4.012, -5.692], [-4.012, -8.024, -5.692], [-4.012, -4.012, -5.692], [-8.024, -12.035, -5.692], [0.0, 0.0, -5.692], [-10.03, -8.024, -4.398], [-2.006, -4.012, -4.398], [-6.018, -8.024, -4.398], [-6.018, -4.012, -4.398], [-10.03, -12.035, -4.398], [-6.018, -12.035, -4.398], [-10.03, -10.03, -2.846], [-2.006, -6.018, -2.846], [-6.018, -10.03, -2.846], [-6.018, -6.018, -2.846], [-6.018, -2.006, -2.846], [-2.006, -2.006, -2.846], [-8.024, -10.03, -1.294], [-8.024, -6.018, -1.294], [-4.012, -10.03, -1.294], [-4.012, -6.018, -1.294], [-4.012, -2.006, -1.294], [-8.024, -2.006, -1.294], [-8.024, -8.024, 0.0], [-8.024, -4.012, 0.0], [-4.012, -8.024, 0.0], [-4.012, -4.012, 0.0], [-8.024, -12.035, 0.0], [0.0, 0.0, 0.0], [-10.03, -8.024, 1.294], [-2.006, -4.012, 1.294], [-6.018, -8.024, 1.294], [-6.018, -4.012, 1.294], [-10.03, -12.035, 1.294], [-6.018, -12.035, 1.294], [-10.03, -10.03, 2.846], [-2.006, -6.018, 2.846], [-6.018, -10.03, 2.846], [-6.018, -6.018, 2.846], [-6.018, -2.006, 2.846], [-2.006, -2.006, 2.846], [-8.024, -10.03, 4.398], [-8.024, -6.018, 4.398], [-4.012, -10.03, 4.398], [-4.012, -6.018, 4.398], [-4.012, -2.006, 4.398], [-8.024, -2.006, 4.398], [-8.024, -8.024, 5.692], [-8.024, -4.012, 5.692], [-4.012, -8.024, 5.692], [-4.012, -4.012, 5.692], [-8.024, -12.035, 5.692], [0.0, 0.0, 5.692], [-10.044, -8.073, 6.965], [-1.997, -3.958, 6.992], [-6.016, -8.031, 6.99], [-6.033, -3.977, 7.04], [-10.021, -12.092, 7.012], [-6.014, -12.031, 6.947], [-2.056, -6.022, 8.422], [-5.848, -10.061, 8.513], [-10.091, -10.076, 8.539], [-6.122, -6.018, 8.54], [-2.044, -1.936, 8.567], [-5.955, -2.012, 8.707], [-7.939, -10.197, 9.918], [-4.048, -6.066, 9.934], [-8.054, -1.634, 10.074], [-8.182, -6.242, 10.086], [-3.973, -10.106, 10.289], [-3.906, -1.946, 10.307], [-7.987, -8.242, 11.01], [-3.869, -7.951, 11.416], [-7.923, -11.878, 11.472], [-4.204, -4.162, 11.234], [-4.03, -11.962, 11.731], [-8.73, -3.077, 11.751], [-9.967, -10.77, 12.246], [-8.773, -5.517, 12.322], [-6.248, -7.822, 12.508], [-9.646, -8.25, 12.602], [-2.874, -2.168, 12.562], [-5.473, -5.646, 12.464], [-6.731, -3.876, 13.16], [-3.374, -5.957, 13.241], [-7.505, -10.098, 13.484], [-8.396, -1.659, 13.818], [-5.024, -0.23, 14.07], [-1.717, -4.022, 14.16], [-5.463, -9.353, 14.182], [-3.604, -10.736, 14.201], [-2.426, -0.235, 14.14], [-4.382, -3.532, 14.473], [-7.249, -5.758, 14.653], [-10.118, -8.964, 14.825], [-6.223, -2.037, 14.603], [-5.189, -7.17, 14.967], [-9.486, -6.744, 14.851], [-2.274, -2.475, 16.053], [-6.152, -9.672, 16.318], [-8.806, -4.753, 16.478], [-0.855, -0.096, 16.277], [-5.945, -4.784, 16.596], [-3.538, -9.118, 16.548], [-8.854, -9.641, 16.525], [-6.201, 0.035, 16.503], [-3.525, -0.066, 16.39], [-7.35, -2.423, 16.497], [-3.341, -6.266, 16.7], [-7.449, -7.272, 16.656], [-3.772, -4.089, 16.638], [-3.512, -3.224, 18.704], [-6.169, -3.21, 18.869], [-4.798, -5.679, 18.973], [-8.839, -3.222, 18.75], [-7.468, -5.628, 18.918], [-6.116, -8.038, 18.864], [-2.089, -5.632, 18.966], [-8.805, -8.014, 18.919], [-7.478, -10.43, 18.786], [-3.441, -8.021, 18.972], [-10.164, -10.42, 18.885], [-4.827, -0.818, 18.71], [-4.807, -10.418, 18.706], [-7.515, -0.784, 18.782], [-2.15, -0.808, 18.659], [-4.842, -4.018, 21.193], [-7.53, -4.023, 21.324], [-6.197, -6.414, 21.366], [-2.149, -4.01, 21.215], [-8.825, -6.446, 21.414], [-7.485, -8.811, 21.28], [-3.458, -6.413, 21.321], [-10.135, -8.801, 21.337], [-8.812, -11.207, 21.209], [-4.815, -8.813, 21.268], [-11.506, -11.217, 21.158], [-6.188, -1.586, 21.146], [-6.137, -11.226, 21.111], [-0.83, -1.633, 21.079], [-3.496, -1.593, 21.057]]}}], "notes_on_the_results": {"notes": ["the chemical potentials given are in the middle of the range that the two crystals allow; the search could add or remove atoms at those, as if from a reservoir, and the interface energy includes what that gained; had the two crystals been their only source, with pure elements left over, the same cells would give about −0.7 J/m², or less if those elements reacted in turn", "in all of its cells the two crystals have mixed, so the interface isn't abrupt: the barrier there is that of the mixed layer found, and not of the contact's own crystal and face, and the interface energy includes the heat of that reaction, as far as this thin cell and short search let it go"]}, "run_times": ["structure search with the learned potential PET-MAD, 7 runs (126 to 193 atoms): 673 to 1,246 s each on 16 vCPUs (AMD EPYC).", "r²SCAN relaxation in our DFT code, 4 runs (126 to 193 atoms): 138 to 329 s each on 16 vCPUs (AMD EPYC).", "r²SCAN single point in our DFT code (133 atoms): 857 s on 16 vCPUs (AMD EPYC).", "r²SCAN single point in our DFT code, 3 runs (126 to 193 atoms): 199 to 228 s each on 16 vCPUs (AMD EPYC)."]}